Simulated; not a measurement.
{"property": "core-level binding energies and their shifts (XPS)", "surface": "bare Ir(111)", "species": "RuO4 (ruthenium tetroxide), adsorbed whole. Its Ru is bonded to 1 Ir of the surface; 3 of its O are each bonded to 1 Ir of the surface.", "structure_from": "r²SCAN+rVV10 in our DFT code relaxed it, after a search with a learned potential. It's the lowest structure found in which the adsorbate stays whole, but the search also met a lower product of a reaction. In that functional it lies at -3.40 eV from the clean slab and the free adsorbate.", "series": ["Core levels after adsorption of compounds of Ru on bare Ir(111), changing the ligands", "Core levels after adsorption of RuO4 on the close-packed faces of bare metals, changing the metal"], "slab": "The slab was cut from the bulk crystal, with 4 atomic layers. The lowest 2 are held at the bulk's places. Here its cell has 64 Ir, Ru and 4 O in all, on 1.02 nm², which makes 0.98 of the added species per nm².", "definition": "A binding energy is the energy that takes one electron out of that atom's core shell, with the other electrons relaxed and the nuclei held, as in the main line of an X-ray photoelectron spectrum (XPS). It counts from the Fermi level. For a shift from a gas, the clean face's work function is added. A shift is this line less the other, so that a positive one is a higher binding energy. Its initial-state part is the change in the depth of the shell's Kohn–Sham level without a hole, and its final-state part is the rest, which is negative where the hole is better screened. Satellites, multiplets and vibrations are left out.", "method": "Plane-wave PAW DFT in VASP 6.6.1, in r²SCAN, RPBE and PBEsol, all on that one structure, with a cutoff of 450 eV, real-space projectors, Gaussian smearing of 0.15 eV, a shifted 3×3 mesh, and the Coulomb kernel cut off across the vacuum. The PAW files are Ir, Ru and O. Each energy is the difference of two self-consistent total energies, with and without the hole (ΔSCF). The hole is spherical and has no spin, and the rest of the core is frozen. The runs have no spin. The electron goes to the Fermi level. Our own classical correction, for a charge and its mirror image with the calculated dipole, takes out the repulsion of the hole's periodic images. Charges are Bader's, from critic2, and count the hole's own. They're only a rough guide to a shift, since a hole makes its atom's basin swell, and the border between two atoms of one element moves easily. So a species' gain of Bader electrons overstates what the hole draws from the slab, most of all where its atom is bonded to the surface. A bond here is a distance within about 0.4 Å of the sum of two covalent radii.", "scale": "The calculation gives only differences, so each functional is made to match one measured line of each element, which no shift depends on: Ru 3d5/2 at 280 eV from the Fermi level in ruthenium (as given by the X-Ray Data Booklet); O 1s at 539.9 eV in H2O gas (as given by Ozaki et al., 2016); Ir 4f7/2 at 60.8 eV from the Fermi level in iridium (as given by the X-Ray Data Booklet).", "known_errors": "Our lab check was on faces of metals, clean and with atoms or small molecules. r²SCAN missed 19 measured shifts of the substrate's own top atoms by 0.07 eV on average, or 20% of their mean size (RPBE by 0.06 eV and PBEsol by 0.06 eV), and by 0.1 at most, and had the right sign in 15 of the 15 of 0.2 eV or more. It missed 34 binding energies by 0.20 eV on average, or 0.05% (RPBE by 0.26 eV and PBEsol by 0.27 eV), and by 0.7 at most. In a change of those from one species or surface to another it missed by 0.29 eV, or 23% of the changes' mean size. That met our own marks. It had no case like this one, with such a species on this sort of substrate, so these values' errors may be larger. A transition metal's own line in a compound is less sure: r²SCAN missed 6 measured shifts of Ti, Cr, Fe and Co between gases by 0.45 eV on average, or 18% (HSE06 by 0.30 eV). The scale of Ru is set in a metallic crystal, and carries over to other materials less well. On such scales r²SCAN's binding energies of gases were off from measurements by -0.1 to +0.1 eV for Sn, -1.2 to -0.3 eV for Ti, -1.1 to -0.3 eV for Cr, +0.3 to +0.4 eV for Fe and +0.2 to +0.9 eV for Co (at most 0.3%), and no other element was tested. A distance between such a line and another element's has that error too, and shifts between like compounds should be surer. On the molecules by which we chose the PAW files, r²SCAN's shifts differed on average from those of all-electron PySCF, whose whole core relaxes, by 0.34 eV for Ru (5%; 3 molecules; 0.07 eV in the final-state part alone) and 0.03 eV for O (2%; 8 molecules; 0.05 eV in the final-state part alone). No all-electron calculation has tested the frozen core of Ir. In tests on Al, Cu or Ru, a line moved by 0.02 eV on average and 0.07 at most with the holes twice as far apart, at the same coverage (6 holes, in PBEsol); by 0.01 eV on average and 0.02 at most with a finer k-mesh (6 holes, in PBEsol); by 0.04 eV on average and 0.14 at most with a cutoff of 600 eV and exact projectors (6 holes, in r²SCAN). At the top of a tall species the holes' distance moved one by 0.11 eV. No thicker slab of a metal was tested. No shift of a surface species from a free molecule was checked against measurements, and such a one also has the error of the face's vacuum level. The lines are for this coverage, and include the field of the species in the other cells. In three PBEsol tests outside metals, a quarter of the coverage moved a line by 0.14 to 0.37 eV, or 14 to 27% of the species' change to the vacuum level. A line also depends on its structure: bonds 0.02 Å shorter moved one molecule's Hf 4f by 0.22 eV.", "substrate": {"about": "Its own lines are of a hole in a supercell of 64 atoms of the bulk crystal, at the slab's calculated lattice. The scales' crystals have lattices of their own, so even a pure metal's line can differ a little from the one that sets its scale.", "binding_energy_eV": {"Ir 4f7/2": {"r²SCAN": 60.81, "RPBE": 60.81, "PBEsol": 60.81}}, "clean_face's_work_function_eV": {"r²SCAN": 5.56, "RPBE": 5.35, "PBEsol": 5.64}, "work_function_with_the_species_in_r²SCAN_eV": 6.07}, "lines": [{"line": "Ru 3d5/2", "atom": "Ru1", "which_is": "Ru in RuO4, bonded to 4 O, and to Ir of the surface", "atoms_like_it_with_itself": 1, "bond_lengths_ang": {"O": [1.67, 1.88, 1.91, 1.92], "surface Ir": [2.56]}, "height_over_the_clean_face's_outermost_heavy_atom_ang": 2.3, "binding_energy_eV": {"r²SCAN": 282.32, "RPBE": 282.11, "PBEsol": 282.07}, "shifts": [{"from": "free RuO4's Ru bonded to 4 O", "eV": {"r²SCAN": -7.77, "RPBE": -7.42, "PBEsol": -7.13}, "initial-state_part_in_r²SCAN_eV": -3.35, "final-state_part_in_r²SCAN_eV": -4.42}], "in_r²SCAN": {"bader_charge_without_and_with_the_hole_e": [1.62, 1.15], "species'_gain_of_bader_electrons_with_the_hole": 1.14, "correction_for_the_hole's_images_already_included_eV": 0.0}}, {"line": "O 1s", "atom": "O2", "which_is": "O in RuO4, bonded to Ru, and to Ir of the surface", "atoms_like_it_with_itself": 3, "bond_lengths_ang": {"Ru": [1.91], "surface Ir": [1.9]}, "height_over_the_clean_face's_outermost_heavy_atom_ang": 1.9, "binding_energy_eV": {"r²SCAN": 529.02, "RPBE": 529.2, "PBEsol": 529.42}, "shifts": [{"from": "free RuO4's O bonded to Ru", "eV": {"r²SCAN": -4.73, "RPBE": -4.6, "PBEsol": -4.35}, "initial-state_part_in_r²SCAN_eV": -1.02, "final-state_part_in_r²SCAN_eV": -3.71}], "in_r²SCAN": {"bader_charge_without_and_with_the_hole_e": [-0.74, -0.6], "species'_gain_of_bader_electrons_with_the_hole": 0.88, "range_of_the_like_atoms'_initial-state_shifts_from_this_one_eV": [-0.1, 0.01], "correction_for_the_hole's_images_already_included_eV": 0.0}}, {"line": "O 1s", "atom": "O3", "which_is": "O in RuO4, bonded to Ru", "atoms_like_it_with_itself": 1, "bond_lengths_ang": {"Ru": [1.67]}, "height_over_the_clean_face's_outermost_heavy_atom_ang": 3.7, "binding_energy_eV": {"r²SCAN": 529.11, "RPBE": 529.22, "PBEsol": 529.37}, "shifts": [{"from": "free RuO4's O bonded to Ru", "eV": {"r²SCAN": -4.65, "RPBE": -4.59, "PBEsol": -4.41}, "initial-state_part_in_r²SCAN_eV": -0.94, "final-state_part_in_r²SCAN_eV": -3.71}], "in_r²SCAN": {"bader_charge_without_and_with_the_hole_e": [-0.56, -0.48], "species'_gain_of_bader_electrons_with_the_hole": 0.96, "correction_for_the_hole's_images_already_included_eV": 0.0}}, {"line": "Ir 4f7/2", "atom": "Ir4", "which_is": "surface Ir bonded to 9 Ir, and to Ru of the species", "atoms_like_it_with_itself": 1, "bond_lengths_ang": {"Ir": "2.65 to 2.87", "species Ru": [2.56]}, "height_over_the_clean_face's_outermost_heavy_atom_ang": 0.0, "binding_energy_eV": {"r²SCAN": 60.48, "RPBE": 60.48, "PBEsol": 60.49}, "shifts": [{"from": "the substrate's own line", "eV": {"r²SCAN": -0.33, "RPBE": -0.32, "PBEsol": -0.31}, "initial-state_part_in_r²SCAN_eV": -0.42, "final-state_part_in_r²SCAN_eV": 0.09}], "in_r²SCAN": {"bader_charge_without_and_with_the_hole_e": [-0.08, -0.24], "correction_for_the_hole's_images_already_included_eV": 0.0}}, {"line": "Ir 4f7/2", "atom": "Ir5", "which_is": "surface Ir bonded to 9 Ir, and to O of the species", "atoms_like_it_with_itself": 3, "bond_lengths_ang": {"Ir": "2.71 to 2.78", "species O": [1.9]}, "height_over_the_clean_face's_outermost_heavy_atom_ang": 0.1, "binding_energy_eV": {"r²SCAN": 60.99, "RPBE": 60.98, "PBEsol": 60.99}, "shifts": [{"from": "the substrate's own line", "eV": {"r²SCAN": 0.18, "RPBE": 0.17, "PBEsol": 0.18}, "initial-state_part_in_r²SCAN_eV": 0.18, "final-state_part_in_r²SCAN_eV": 0.0}], "in_r²SCAN": {"bader_charge_without_and_with_the_hole_e": [0.31, 0.13], "range_of_the_like_atoms'_initial-state_shifts_from_this_one_eV": [-0.11, 0.02], "correction_for_the_hole's_images_already_included_eV": 0.0}}], "agreement_of_the_functionals": {"shifts_whose_sign_they_agree_on": 5, "shifts_whose_sign_they_disagree_on": 0, "their_mean_span": "0.25 eV, or 7% of the shifts' mean size"}, "clean_face's_top_atoms'_binding_energies_in_r²SCAN_eV": ["Ir bonded to 9 Ir, 0.0 Å deep: 60.34", "Ir bonded to 12 Ir, 2.2 Å deep: 60.96"], "structure": {"about": "In Å, with z along the outward normal. The atoms with lines are numbered, and the rest of the species and the slab's nearest atoms follow.", "cell_ang": [[10.844, 0.0, 0.0], [-5.422, 9.391, 0.0], [0.0, 0.0, 21.0]], "atoms": ["Ru1 0.00 0.00 0.00", "O2 -1.66 0.86 -0.38", "O3 0.48 0.77 1.40", "Ir4 0.57 0.95 -2.31", "Ir5 -2.17 0.91 -2.22", "O -0.92 -1.61 -0.33", "O 1.58 -1.02 -0.39", "Ir 1.91 -1.44 -2.21", "Ir -0.88 -1.52 -2.26", "Ir 1.89 3.25 -2.34", "Ir 1.88 1.67 -4.51", "Ir -0.84 1.67 -4.48", "Ir 0.53 -0.67 -4.46", "Ir 3.28 0.93 -2.35", "Ir -3.54 3.25 -2.34", "Ir -0.82 3.29 -2.34", "Ir -2.16 -0.67 -4.45", "Ir -4.90 0.89 -2.34", "Ir -3.51 1.66 -4.48", "Ir -3.59 -1.47 -2.34", "Ir -2.19 -3.84 -2.34", "Ir -4.88 5.54 -2.34"]}, "run_times": ["the ground state of a slab in VASP, in PBEsol and then RPBE and then r²SCAN (69 atoms): 2,364 s on 16 vCPUs (AMD EPYC).", "a core hole of a slab in VASP, in PBEsol and then RPBE and then r²SCAN, 5 runs (69 atoms): 2,169 to 3,537 s each on 16 vCPUs (AMD EPYC, Intel Xeon)."]}